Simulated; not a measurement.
{"material": "amorphous Lu₀.₅Zr₀.₅O₁.₅N₀.₁₇ on Ge", "family": "amorphous insulators on silicon, germanium and other cubic channels", "design": {"channel": "Ge", "host": "Zr", "guest": "Lu", "share": 0.5, "nitrogen": 0.1}, "what": "one cell of amorphous Lu₀.₅Zr₀.₅O₁.₅N₀.₁₇", "formula": "Lu19Zr19N7O56", "method": "Quenched from the melt with the learned potential PET-MAD, which also gave the vibrations, and relaxed with its cell in r²SCAN (our DFT code). The gap with vibrations is from one snapshot, so its difference from the gap at rest is noisy. A gap is at Γ. It passes over one filled level for every 20 anions, and up to as many empty ones that are spread over fewer than ten atoms. The optical permittivity is from r²SCAN in VASP.", "check_against_measurements": {"summary": "This method failed its check, against internal photoemission from one group on 12 channels and photoemission from seven groups on silicon. Between channels, a change in the insulator's conduction edge over the channel's valence edge was 0.68 eV off (root mean square), where 0.5 was allowed and predicting no change gives 0.70. A change of insulator was 0.69 eV off for electrons, against 0.64, and 0.87 for holes, against 0.92. Without silica, both were about twice as far off as predicting no change. Against internal photoemission, the conduction edges of insulators other than silica lay 0.5 eV too low on silicon, on average, and 0.5 eV too high on germanium. Barriers for holes were 0.7 eV too high on average, and Al₂O₃'s and HfO₂'s on silicon 0.9 to 2.3 eV too high. Nine of the alloy channels weren't compared, SiGe among them. The channel's gap, which the barrier for electrons subtracts, is unchecked, as are the density, the permittivity and the bonds.", "properties": {}}, "caveats": ["By our own rule, a cell is partly crystallised if its cations' strongest Bragg peak is over half a perfect crystal's. Glassy ones have 0.15 to 0.4 of it, and some lie between.", "The hybrid's gaps of these glasses can miss those of real films by about 2 eV either way. Silica's is 9.9 eV against a measured 8.9 (Afanas'ev and Stesmans, 2000)."], "quench_ps": 13.8, "partly_crystallised": false, "density_g_cm3": 7.512, "optical_permittivity_zz": 4.521, "gap_ev": {"r2scan": 3.52, "hse06": 4.465, "dielectric_dependent_pbe0": 4.972, "dielectric_dependent_pbe0_with_vibrations": 4.772}, "cations": {"Lu": {"anions_around": 6.579, "median_bond_angstrom": 2.264}, "Zr": {"anions_around": 6.105, "median_bond_angstrom": 2.111}}, "largest_force_left_ev_angstrom": 0.024, "structure_from_learned_potential": {"lattice_angstrom": [[11.014, 0.0, 0.0], [0.0, 11.014, 0.0], [0.0, 0.0, 11.014]], "sites_fractional": [["O", 0.6563, 0.7553, 0.3303], ["O", 0.4691, 0.9529, 0.0243], ["O", 0.4746, 0.9434, 0.4635], ["O", 0.9369, 0.3173, 0.4357], ["Lu", 0.0039, 0.545, 0.8668], ["Zr", 0.212, 0.7733, 0.4237], ["N", 0.0194, 0.1156, 0.6611], ["Zr", 0.4787, 0.3206, 0.8754], ["O", 0.9408, 0.3575, 0.8171], ["O", 0.3187, 0.6999, 0.5765], ["Lu", 0.8409, 0.0456, 0.568], ["O", 0.1101, 0.1558, 0.9035], ["Zr", 0.9657, 0.757, 0.6009], ["O", 0.0734, 0.6575, 0.489], ["O", 0.5689, 0.2711, 0.3015], ["Lu", 0.5573, 0.0907, 0.3739], ["Lu", 0.7531, 0.5501, 0.4959], ["Lu", 0.2853, 0.0396, 0.9477], ["O", 0.6081, 0.6627, 0.7918], ["Lu", 0.4699, 0.0215, 0.6508], ["O", 0.158, 0.713, 0.2618], ["Zr", 0.1416, 0.0436, 0.5369], ["Zr", 0.9383, 0.3389, 0.6246], ["Lu", 0.1453, 0.3092, 0.0297], ["O", 0.1182, 0.6414, 0.003], ["O", 0.6704, 0.9854, 0.6363], ["O", 0.118, 0.1568, 0.3965], ["O", 0.7557, 0.0662, 0.3844], ["O", 0.9519, 0.9174, 0.9913], ["N", 0.7955, 0.504, 0.3091], ["Zr", 0.7012, 0.826, 0.7141], ["N", 0.2221, 0.9496, 0.1152], ["O", 0.2949, 0.4298, 0.0955], ["Lu", 0.3846, 0.8797, 0.1847], ["N", 0.3454, 0.6659, 0.8135], ["O", 0.684, 0.3698, 0.8496], ["O", 0.0851, 0.6756, 0.7341], ["O", 0.2803, 0.1016, 0.6331], ["O", 0.7934, 0.2214, 0.6364], ["N", 0.4785, 0.4122, 0.6874], ["Zr", 0.1299, 0.3424, 0.4018], ["Zr", 0.9077, 0.0774, 0.1139], ["Lu", 0.4866, 0.7844, 0.9261], ["Lu", 0.4643, 0.3952, 0.4432], ["O", 0.7821, 0.728, 0.5761], ["O", 0.8923, 0.7143, 0.1673], ["O", 0.3669, 0.7042, 0.0733], ["Zr", 0.6231, 0.2788, 0.6533], ["O", 0.289, 0.1897, 0.0924], ["Lu", 0.772, 0.2988, 0.3305], ["Zr", 0.5184, 0.768, 0.4513], ["O", 0.8329, 0.6435, 0.8954], ["O", 0.5321, 0.7957, 0.6356], ["O", 0.5399, 0.2366, 0.0338], ["O", 0.4841, 0.4935, 0.9454], ["O", 0.7451, 0.4743, 0.075], ["O", 0.2241, 0.9474, 0.3777], ["O", 0.088, 0.4647, 0.264], ["Zr", 0.8293, 0.3118, 0.9652], ["Lu", 0.6344, 0.5844, 0.2134], ["O", 0.627, 0.6905, 0.0467], ["O", 0.8991, 0.518, 0.6228], ["O", 0.4741, 0.4811, 0.2581], ["Lu", 0.1844, 0.2445, 0.7414], ["O", 0.5132, 0.1887, 0.5367], ["O", 0.2759, 0.4943, 0.438], ["Zr", 0.2384, 0.8072, 0.7463], ["O", 0.669, 0.3767, 0.4985], ["Lu", 0.1837, 0.5468, 0.6076], ["Zr", 0.209, 0.0908, 0.2373], ["O", 0.3045, 0.2909, 0.3236], ["Zr", 0.9306, 0.5322, 0.1878], ["O", 0.3812, 0.7339, 0.3344], ["O", 0.665, 0.8867, 0.8863], ["O", 0.1451, 0.9219, 0.8496], ["Zr", 0.6704, 0.5457, 0.924], ["O", 0.9739, 0.4229, 0.0374], ["N", 0.125, 0.3608, 0.59], ["Lu", 0.822, 0.8849, 0.3125], ["O", 0.9803, 0.9507, 0.2286], ["Zr", 0.9844, 0.031, 0.8354], ["O", 0.4133, 0.0743, 0.2472], ["O", 0.5471, 0.5852, 0.5031], ["O", 0.3817, 0.9189, 0.7991], ["O", 0.8874, 0.8941, 0.7233], ["O", 0.1427, 0.863, 0.592], ["Zr", 0.2871, 0.5702, 0.9629], ["Lu", 0.7954, 0.8022, 0.0154], ["Zr", 0.4257, 0.2862, 0.179], ["Lu", 0.6312, 0.0633, 0.9773], ["O", 0.936, 0.895, 0.4756], ["Lu", 0.2836, 0.5573, 0.2507], ["O", 0.743, 0.9672, 0.1313], ["O", 0.817, 0.239, 0.1487], ["O", 0.1843, 0.439, 0.8593], ["O", 0.0613, 0.1816, 0.155], ["O", 0.5595, 0.159, 0.7904], ["Lu", 0.0806, 0.8145, 0.1113], ["O", 0.3311, 0.2247, 0.8636], ["Zr", 0.4701, 0.6031, 0.6822], ["N", 0.8414, 0.1283, 0.9321]]}, "structure_after_r2scan": {"lattice_angstrom": [[11.002, 0.013, -0.071], [0.013, 10.786, -0.156], [-0.071, -0.156, 11.275]], "sites_fractional": [["O", 0.6474, 0.7559, 0.3292], ["O", 0.4704, 0.957, 0.0268], ["O", 0.4662, 0.9424, 0.4696], ["O", 0.9345, 0.3221, 0.4372], ["Lu", 0.0089, 0.5509, 0.8675], ["Zr", 0.2095, 0.7723, 0.4241], ["N", 0.0188, 0.116, 0.6638], ["Zr", 0.4797, 0.3172, 0.8745], ["O", 0.9391, 0.3656, 0.81], ["O", 0.3223, 0.7051, 0.5729], ["Lu", 0.8418, 0.0412, 0.5692], ["O", 0.1064, 0.16, 0.9071], ["Zr", 0.9615, 0.7449, 0.5977], ["O", 0.0779, 0.6506, 0.4896], ["O", 0.5697, 0.2646, 0.3052], ["Lu", 0.556, 0.0853, 0.3826], ["Lu", 0.7485, 0.5494, 0.4885], ["Lu", 0.2852, 0.038, 0.9526], ["O", 0.6088, 0.666, 0.7931], ["Lu", 0.4674, 0.0219, 0.6556], ["O", 0.1552, 0.7076, 0.2633], ["Zr", 0.1436, 0.0481, 0.5387], ["Zr", 0.9381, 0.3443, 0.622], ["Lu", 0.1481, 0.3116, 0.0374], ["O", 0.1247, 0.646, 0.0005], ["O", 0.6709, 0.9893, 0.6361], ["O", 0.1178, 0.159, 0.399], ["O", 0.7554, 0.0669, 0.3865], ["O", 0.9571, 0.9179, 0.9933], ["N", 0.7871, 0.5007, 0.304], ["Zr", 0.7016, 0.8291, 0.7148], ["N", 0.2246, 0.9467, 0.1193], ["O", 0.3003, 0.4328, 0.0934], ["Lu", 0.3889, 0.8762, 0.1837], ["N", 0.3416, 0.6635, 0.8075], ["O", 0.6858, 0.368, 0.8498], ["O", 0.0851, 0.6752, 0.7309], ["O", 0.2808, 0.1047, 0.6365], ["O", 0.7955, 0.2233, 0.6347], ["N", 0.4818, 0.4139, 0.6889], ["Zr", 0.1261, 0.3456, 0.4036], ["Zr", 0.9127, 0.0786, 0.1129], ["Lu", 0.4876, 0.7879, 0.9241], ["Lu", 0.4677, 0.3921, 0.4444], ["O", 0.7735, 0.7283, 0.5759], ["O", 0.8888, 0.7123, 0.1668], ["O", 0.3748, 0.7079, 0.0664], ["Zr", 0.6239, 0.2793, 0.6541], ["O", 0.2913, 0.1861, 0.0941], ["Lu", 0.7715, 0.2894, 0.3296], ["Zr", 0.5132, 0.7651, 0.4537], ["O", 0.8342, 0.6449, 0.8926], ["O", 0.5322, 0.7981, 0.6367], ["O", 0.5388, 0.2408, 0.0335], ["O", 0.4866, 0.4972, 0.9421], ["O", 0.7505, 0.478, 0.0693], ["O", 0.2183, 0.9484, 0.3802], ["O", 0.0836, 0.4567, 0.2594], ["Zr", 0.8349, 0.3149, 0.958], ["Lu", 0.6293, 0.585, 0.2066], ["O", 0.6297, 0.6947, 0.0444], ["O", 0.8997, 0.5289, 0.6136], ["O", 0.4743, 0.4765, 0.2602], ["Lu", 0.1798, 0.2491, 0.7497], ["O", 0.5098, 0.1906, 0.5378], ["O", 0.2755, 0.4878, 0.4399], ["Zr", 0.2372, 0.8106, 0.7418], ["O", 0.6699, 0.3733, 0.4999], ["Lu", 0.192, 0.5468, 0.6103], ["Zr", 0.2114, 0.093, 0.2425], ["O", 0.2973, 0.2898, 0.3134], ["Zr", 0.9212, 0.5261, 0.1861], ["O", 0.3777, 0.7303, 0.3337], ["O", 0.6675, 0.8907, 0.8867], ["O", 0.1456, 0.9231, 0.8496], ["Zr", 0.6712, 0.5483, 0.922], ["O", 0.9779, 0.4243, 0.0325], ["N", 0.1248, 0.3612, 0.5924], ["Lu", 0.8214, 0.8836, 0.309], ["O", 0.978, 0.953, 0.2296], ["Zr", 0.9848, 0.03, 0.835], ["O", 0.4154, 0.0724, 0.2514], ["O", 0.5439, 0.5819, 0.5041], ["O", 0.3817, 0.9215, 0.8017], ["O", 0.8889, 0.8913, 0.7202], ["O", 0.1399, 0.8645, 0.5903], ["Zr", 0.2925, 0.571, 0.9613], ["Lu", 0.798, 0.8035, 0.0138], ["Zr", 0.4288, 0.2816, 0.1807], ["Lu", 0.6353, 0.0649, 0.9854], ["O", 0.9287, 0.8821, 0.4719], ["Lu", 0.2793, 0.5475, 0.2551], ["O", 0.7446, 0.971, 0.1292], ["O", 0.8206, 0.2432, 0.1488], ["O", 0.1856, 0.4356, 0.863], ["O", 0.0655, 0.1819, 0.1579], ["O", 0.5584, 0.1605, 0.7863], ["Lu", 0.0819, 0.8113, 0.1173], ["O", 0.3315, 0.2207, 0.8663], ["Zr", 0.4719, 0.6064, 0.6826], ["N", 0.8414, 0.1274, 0.9334]]}, "run_times": ["r²SCAN and HSE06 on the channel's crystal in our DFT code (8 atoms): 44 s on 16 vCPUs (Intel Xeon).", "melt, quench and vibrations of the glass with PET-MAD, 6 runs (101 atoms): 2,057 to 2,162 s each on 4 vCPUs (AMD EPYC).", "r²SCAN relaxation of the glass in our DFT code, 6 runs (101 atoms): 250 to 1,208 s each on 16 vCPUs (AMD EPYC, Intel Xeon).", "levels of the glass in our DFT code, once with HSE06 and twice with dielectric-dependent PBE0, 6 runs (101 atoms): 399 to 893 s each on 16 vCPUs (AMD EPYC, Intel Xeon).", "melt and quench of the insulator on the channel with PET-MAD, 10 runs (226 atoms): 784 to 1,295 s each on 16 vCPUs (AMD EPYC, Intel Xeon).", "r²SCAN relaxation of the stack in our DFT code, 10 runs (226 atoms): 299 to 647 s each on 16 vCPUs (AMD EPYC)."]}